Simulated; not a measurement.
{"formula": "Sr2InAlO5", "space_group": "Cmc2_1", "property": "infrared spectrum", "method": {"name": "r²SCAN, from the harmonic vibrations at Γ and the Born charges", "program": "dft", "known_error": "In our tests of r²SCAN on 200 measured infrared and Raman lines of 41 crystals, half of the frequencies were within 1.6% and nine in ten within 7%, soft ones worst, but no intensity was compared with a measurement."}, "notes": ["By symmetry, the optical modes are 9A2, seen in Raman spectra alone; and 17A1 + 8B1 + 17B2, seen in both Raman and infrared spectra.", "Only a few kinds of bond are examined in naming a mode's motion, so it may also stretch others.", "The lines are at their harmonic, transverse frequencies. Stability away from Γ wasn't calculated. Intensities are areas, averaged over directions and for a mole of the formula as it's written. A relative one has the largest as 100, and is null where symmetry forbids the line. Brackets give the direction of the field that is absorbed. Only the main shares of the kinetic energy are given.", "The remaining notes are on the crystal's structure and ground state.", "The gap in r²SCAN is typically 20 to 30% too narrow, by our tests."], "structure": {"cell": {"a": 3.3, "b": 14.096, "c": 10.668}, "sites": [["Sr", "4a", 0, 0.1026, 0], ["Sr", "4a", 0, 0.137, 0.3526], ["In", "4a", 0, 0.2121, 0.6424], ["Al", "4a", 0, 0.4506, 0.2368], ["O", "4a", 0, 0.043, 0.6626], ["O", "4a", 0, 0.287, 0.0092], ["O", "4a", 0, 0.3243, 0.2738], ["O", "4a", 0, 0.3596, 0.6702], ["O", "4a", 0, 0.4971, 0.8843]], "relaxed_in": "r²SCAN", "starting_structure": "a calculated one from the Alexandria database"}, "values": {"infrared_active_lines": 42, "strongest_line_cm-1": 384, "its_intensity_km_per_mol": 844, "total_intensity_km_per_mol": 5662, "highest_polar_longitudinal_frequency_cm-1": 812, "lines": [{"frequency_cm-1": 79, "symmetry": "A2", "relative_intensity": null, "raman_active": true, "kinetic_energy": "In 52%, Sr 28%, O 15%"}, {"frequency_cm-1": 86, "symmetry": "A1 (∥ c)", "relative_intensity": 0, "raman_active": true, "kinetic_energy": "In 44%, Sr 31%, O 18%"}, {"frequency_cm-1": 91, "symmetry": "A1 (∥ c)", "relative_intensity": 1, "raman_active": true, "kinetic_energy": "Sr 70%, In 19%"}, {"frequency_cm-1": 97, "symmetry": "A2", "relative_intensity": null, "raman_active": true, "kinetic_energy": "Sr 91%"}, {"frequency_cm-1": 105, "symmetry": "B2 (∥ b)", "relative_intensity": 0, "raman_active": true, "kinetic_energy": "Sr 65%, In 30%"}, {"frequency_cm-1": 110, "symmetry": "B1 (∥ a)", "relative_intensity": 0, "raman_active": true, "kinetic_energy": "Sr 67%, In 27%"}, {"frequency_cm-1": 111, "symmetry": "A1 (∥ c)", "relative_intensity": 0, "raman_active": true, "kinetic_energy": "Sr 67%"}, {"frequency_cm-1": 112, "symmetry": "A2", "relative_intensity": null, "raman_active": true, "kinetic_energy": "Sr 68%, In 26%"}, {"frequency_cm-1": 114, "symmetry": "B2 (∥ b)", "relative_intensity": 3, "raman_active": true, "kinetic_energy": "In 42%, Sr 38%, O 16%"}, {"frequency_cm-1": 119, "symmetry": "B1 (∥ a)", "relative_intensity": 0, "raman_active": true, "kinetic_energy": "Sr 75%, In 22%"}, {"frequency_cm-1": 158, "symmetry": "B2 (∥ b)", "relative_intensity": 0, "raman_active": true, "kinetic_energy": "Sr 74%"}, {"frequency_cm-1": 161, "symmetry": "A1 (∥ c)", "relative_intensity": 14, "raman_active": true, "kinetic_energy": "O 38%, Sr 34%, Al 21%"}, {"frequency_cm-1": 163, "symmetry": "B2 (∥ b)", "relative_intensity": 13, "raman_active": true, "kinetic_energy": "Sr 47%, In 32%, O 17%"}, {"frequency_cm-1": 171, "symmetry": "B2 (∥ b)", "relative_intensity": 1, "raman_active": true, "kinetic_energy": "Sr 58%, O 23%, Al 18%"}, {"frequency_cm-1": 182, "symmetry": "A1 (∥ c)", "relative_intensity": 6, "raman_active": true, "kinetic_energy": "Sr 69%"}, {"frequency_cm-1": 198, "symmetry": "B2 (∥ b)", "relative_intensity": 0, "raman_active": true, "kinetic_energy": "Sr 30%, Al 29%, O 28%"}, {"frequency_cm-1": 210, "symmetry": "B1 (∥ a)", "relative_intensity": 20, "raman_active": true, "kinetic_energy": "O 44%, Al 38%"}, {"frequency_cm-1": 211, "symmetry": "A2", "relative_intensity": null, "raman_active": true, "kinetic_energy": "O 44%, Al 38%"}, {"frequency_cm-1": 213, "symmetry": "A1 (∥ c)", "relative_intensity": 9, "raman_active": true, "kinetic_energy": "O 50%, In 18%, Al 17%"}, {"frequency_cm-1": 217, "symmetry": "A1 (∥ c)", "relative_intensity": 0, "raman_active": true, "kinetic_energy": "Sr 50%, O 26%, In 17%"}, {"frequency_cm-1": 239, "symmetry": "B2 (∥ b)", "relative_intensity": 6, "raman_active": true, "kinetic_energy": "O 43%, Sr 27%, In 19%"}, {"frequency_cm-1": 285, "symmetry": "A1 (∥ c)", "relative_intensity": 8, "raman_active": true, "kinetic_energy": "O 75%"}, {"frequency_cm-1": 289, "symmetry": "A2", "relative_intensity": null, "raman_active": true, "kinetic_energy": "O 95%"}, {"frequency_cm-1": 291, "symmetry": "B2 (∥ b)", "relative_intensity": 66, "raman_active": true, "kinetic_energy": "O 87%"}, {"frequency_cm-1": 292, "symmetry": "B1 (∥ a)", "relative_intensity": 44, "raman_active": true, "kinetic_energy": "O 96%"}, {"frequency_cm-1": 300, "symmetry": "A2", "relative_intensity": null, "raman_active": true, "kinetic_energy": "O 99%"}, {"frequency_cm-1": 302, "symmetry": "B1 (∥ a)", "relative_intensity": 20, "raman_active": true, "kinetic_energy": "O 96%"}, {"frequency_cm-1": 310, "symmetry": "A1 (∥ c)", "relative_intensity": 1, "raman_active": true, "kinetic_energy": "O 83%"}, {"frequency_cm-1": 338, "symmetry": "B2 (∥ b)", "relative_intensity": 6, "raman_active": true, "kinetic_energy": "O 82%"}, {"frequency_cm-1": 342, "symmetry": "A1 (∥ c)", "relative_intensity": 71, "raman_active": true, "kinetic_energy": "O 85%"}, {"frequency_cm-1": 350, "symmetry": "A2", "relative_intensity": null, "raman_active": true, "kinetic_energy": "O 83%"}, {"frequency_cm-1": 354, "symmetry": "B1 (∥ a)", "relative_intensity": 0, "raman_active": true, "kinetic_energy": "O 85%"}, {"frequency_cm-1": 361, "symmetry": "B2 (∥ b)", "relative_intensity": 65, "raman_active": true, "kinetic_energy": "O 88%"}, {"frequency_cm-1": 384, "symmetry": "B1 (∥ a)", "relative_intensity": 100, "raman_active": true, "kinetic_energy": "O 82%"}, {"frequency_cm-1": 386, "symmetry": "A1 (∥ c)", "relative_intensity": 7, "raman_active": true, "kinetic_energy": "O 79%, Al 17%"}, {"frequency_cm-1": 388, "symmetry": "A2", "relative_intensity": null, "raman_active": true, "kinetic_energy": "O 84%"}, {"frequency_cm-1": 398, "symmetry": "B2 (∥ b)", "relative_intensity": 24, "raman_active": true, "kinetic_energy": "O 90%"}, {"frequency_cm-1": 424, "symmetry": "B2 (∥ b)", "relative_intensity": 0, "raman_active": true, "kinetic_energy": "O 87%"}, {"frequency_cm-1": 442, "symmetry": "A1 (∥ c)", "relative_intensity": 13, "raman_active": true, "kinetic_energy": "O 90%"}, {"frequency_cm-1": 467, "symmetry": "A1 (∥ c)", "relative_intensity": 2, "raman_active": true, "kinetic_energy": "O 98%"}, {"frequency_cm-1": 513, "symmetry": "B2 (∥ b)", "relative_intensity": 6, "raman_active": true, "kinetic_energy": "O 94%"}, {"frequency_cm-1": 524, "symmetry": "A1 (∥ c)", "relative_intensity": 7, "raman_active": true, "kinetic_energy": "O 84%"}, {"frequency_cm-1": 534, "symmetry": "B2 (∥ b)", "relative_intensity": 4, "raman_active": true, "kinetic_energy": "O 93%"}, {"frequency_cm-1": 544, "symmetry": "A1 (∥ c)", "relative_intensity": 12, "raman_active": true, "kinetic_energy": "O 85%"}, {"frequency_cm-1": 570, "symmetry": "B2 (∥ b)", "relative_intensity": 2, "raman_active": true, "kinetic_energy": "O 84%"}, {"frequency_cm-1": 623, "symmetry": "B2 (∥ b)", "relative_intensity": 32, "raman_active": true, "kinetic_energy": "O 72%, Al 28%", "motion": "stretches Al–O"}, {"frequency_cm-1": 627, "symmetry": "A1 (∥ c)", "relative_intensity": 0, "raman_active": true, "kinetic_energy": "O 73%, Al 26%", "motion": "stretches Al–O"}, {"frequency_cm-1": 658, "symmetry": "A2", "relative_intensity": null, "raman_active": true, "kinetic_energy": "O 69%, Al 31%", "motion": "stretches Al–O"}, {"frequency_cm-1": 658, "symmetry": "B1 (∥ a)", "relative_intensity": 58, "raman_active": true, "kinetic_energy": "O 69%, Al 31%", "motion": "stretches Al–O"}, {"frequency_cm-1": 760, "symmetry": "A1 (∥ c)", "relative_intensity": 38, "raman_active": true, "kinetic_energy": "O 59%, Al 41%", "motion": "stretches Al–O"}, {"frequency_cm-1": 804, "symmetry": "B2 (∥ b)", "relative_intensity": 7, "raman_active": true, "kinetic_energy": "O 58%, Al 42%", "motion": "stretches Al–O"}]}, "ground_state": {"method": "r²SCAN", "program": "dft", "energy_above_hull_meV_per_atom": 66, "magnetic_order": "none"}, "notes_on_the_results": {"notes": ["The Born charges, as means over directions and each element's atoms, are 2.48 for Sr, 3.04 for In, 2.67 for Al and −2.13 for O. A line's dipole needn't follow from the mean Born charges, since their principal values run from 2.49 to 3.56 for In and from −2.59 to −1.57 for O."]}, "run_times": {"this_property": ["r²SCAN DFPT Γ-point phonons, permittivity and Born charges with their ground state (18 atoms, 81 k-points, further k-points of its own for the field's response): 2.3 min on 16 vCPUs (Intel Xeon)."]}}